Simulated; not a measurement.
{"formula": "Zn4MnO5", "space_group": "P3m1", "property": "a calculation that gave no result", "of": {"calculation": "the spins' linear response", "settings": {"transition": "Néel", "functional": "r2SCAN"}}, "method": {"name": "the spins' linear response, for the crystal as relaxed in r²SCAN+U (U = 1.7 eV on Mn)", "program": "dft"}, "notes": ["The remaining notes are on the crystal's structure and ground state.", "A non-collinear magnetic order, of which none was calculated, may be lower.", "In our tests on oxides of divalent Mn or Ni, the gap in r²SCAN with a U was mostly too narrow, by up to 1.8 eV.", "r²SCAN+U can choose the wrong magnetic order, or give one to a crystal that really has none."], "caution": "The crystal's structure or ground state is in some doubt; see the notes after the results.", "structure": {"cell": {"a": 3.252, "c": 26.411}, "sites": [["Zn", "1a", 0, 0, 0], ["Zn", "1a", 0, 0, 0.1965], ["Zn", "1a", 0, 0, 0.3929], ["Zn", "1a", 0, 0, 0.5893], ["Zn", "1a", 0, 0, 0.7946], ["Zn", "1b", "1/3", "2/3", 0.0982], ["Zn", "1b", "1/3", "2/3", 0.2947], ["Zn", "1b", "1/3", "2/3", 0.4912], ["Mn", "1b", "1/3", "2/3", 0.6917], ["Mn", "1b", "1/3", "2/3", 0.897], ["O", "1a", 0, 0, 0.1216], ["O", "1a", 0, 0, 0.3181], ["O", "1a", 0, 0, 0.5145], ["O", "1a", 0, 0, 0.7201], ["O", "1a", 0, 0, 0.9254], ["O", "1b", "1/3", "2/3", 0.0234], ["O", "1b", "1/3", "2/3", 0.2199], ["O", "1b", "1/3", "2/3", 0.4163], ["O", "1b", "1/3", "2/3", 0.6131], ["O", "1b", "1/3", "2/3", 0.8184]], "relaxed_in": "r²SCAN+U (U = 1.7 eV on Mn)", "starting_structure": "a calculated one from the Materials Project"}, "ground_state": {"method": "r²SCAN+U", "program": "dft", "energy_above_hull_meV_per_atom": 8, "magnetic_order": "antiferromagnetic"}, "notes_on_the_results": {"notes": ["The calculation in r²SCAN gave no ordering temperature. The response leaves out the U with which the crystal was relaxed. The response couldn't be completed, as happens where a moment dies on the finer mesh or the state is unstable, so there are no values.", "The remaining notes are on the crystal's structure and ground state.", "In its magnetic order, a distortion shifts atoms by up to 0.05 Å, which is averaged out in the structure that is given."]}, "run_times": {"this_calculation": ["r²SCAN single point (80 atoms, 25 k-points, spin-polarised, light settings): 48 s on 16 vCPUs (AMD EPYC).", "r²SCAN single point with exchange couplings, out of memory (80 atoms, 100 k-points, spin-polarised): 30 s on 16 vCPUs (AMD EPYC).", "r²SCAN single point with exchange couplings, stopped by an error (80 atoms, 50 k-points, spin-polarised): 1.9 h on 32 vCPUs (Intel Xeon).", "Together these used 60 vCPU-hours."]}}